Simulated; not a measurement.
{"film": "amorphous In–Sc oxide (In:Sc = 5:1)", "defect": "one added H", "series": "Added H atoms in amorphous In–Sc oxide (In:Sc = 5:1), from site to site", "method": "Plane-wave PAW DFT in our DFT code, at the one k-point (¼, ¼, ¼) and at the film's own fixed lattice. r²SCAN found the structures, with the middle of a smooth cutoff at 330 eV in the searches and then at 540 eV. HSE06, DD-PBE0 and HISS are single points at those structures, at 510 eV. DD-PBE0 has 1/ε∞ = 0.246 of exact exchange, by the film's calculated ε∞, and HISS is a double range-separated hybrid. An even number of electrons was relaxed without spin, and then tested for a lower magnetic state in r²SCAN, but in the hybrids only at saddles with a narrow gap. \"HSE06, relaxed\" is no single point, but has each structure converged again in HSE06. At each charge DFT relaxed starting structures about the site, and for a full shell that stayed there a learned potential proposed more. The lowest form at the site was taken, which needn't be the lowest in the cell. Where hops were searched, it then settled, step by step, into any lower minimum that it reaches with its electrons kept, either over less than 0.2 eV or, if that minimum is no hop away, by a way no higher than its lowest hop. Values are for the settled form unless they say otherwise. H was searched throughout one sphere, of radius 3.5 Å about an O, so its forms lie at different places. At +1 it's a hydroxyl. At −1 it was searched as H⁻ on metal, and separately as a hydroxyl beside two electrons that metals trap within 4.2 Å of the H, and a level takes the lower of those in each method unless it says otherwise. That second search mostly began by drawing two metals together as the O between them made way, or by making room for a lone pair on any Sn, Sb or Ge. It had no learned potential, hops or settling, so how fast its form arises is unknown, and charge 0 wasn't started from it. A hop moves an O or H by over 1.5 Å to another site, or changes what an H is bonded to. It keeps any trapped electrons at every minimum and saddle on its way, and in r²SCAN has a barrier back of at least 0.15 eV. Its barrier is r²SCAN's highest saddle over the start, with no zero-point energy or correction for images. Where it has several, those within 0.1 eV of that one were tested too, and some lower ones, as where its prefactor is large. Its rate adds the waiting time over any of them that lengthens the wait by a quarter or more in some method. An untested one may still be the slowest. A rate is along that one way, and counts no time in any minimum but the start. A hop's end may fall further. A single hop may be undone, so these aren't the activation energies of diffusion. Climbing-image nudged elastic bands (NEBs) ran towards the likeliest neighbouring minima. A saddle was sought at each hump, and any that converged was relaxed down both sides, until saddles, or NEBs with no hump, joined the two ends, or a few rounds had run. The lowest hops found are given, with each sort of end in turn. Rates are from harmonic transition-state theory with quantum modes and no thermal expansion, times Skodje and Truhlar's tunnelling factor for a parabolic barrier. A prefactor is one saddle's rate divided by exp(−barrier/kT), so it includes the zero-point energy, which the barrier leaves out. Every method's rate has r²SCAN's prefactor, in which any other mode within 15 cm⁻¹ of zero counts as 15. The modes are the whole cell's, at the lower cutoff. Structures and charges are r²SCAN's. A metal counts as bonded to O and to H within 2.65 and 2.45 Å for In and 2.7 and 2.5 Å for Sc. A bond to O is broken or made if it passes that by 0.15 Å on both sides. Coordinates are in Å from the O, the vacant site, the H or the middle of two H.", "film's_making": "The film is modelled by 6 cubic and periodic cells of 150 atoms, with no surface and no hydrogen of their own. They're fully oxidised (In at +3, Sc at +3), so no cation dopes them, and they have no carriers. A learned potential cooled each from a melt, at 30 K/ps from 1,900 to 700 K, at no pressure. Its cations began mixed at random, and cells so small can't show whether they would separate. 2 more of this film's cells were dropped for beginning to crystallise. r²SCAN relaxed the cells to zero pressure, though a cube keeps a shear stress, mostly of 1 to 2 GPa, and aged them: it put a vacancy (neutral, and +2) or a proton at each O, or a hydride beside each metal atom, relaxed, undid that and relaxed again, and kept forms that were over 0.04 eV lower with no O–O or metal–metal bond. A wider search can still find lower ones. A sputtered or ALD film isn't made so, and its structure may differ.", "known_errors": "A random sample of defects was repeated, across some tens of amorphous oxides of In or Sn with various other cations. At the same structures, 55 r²SCAN barriers differed in VASP by 0.04 eV (root mean square; 5% of their mean). Against the RPA at the same structures, 227 barriers differed by 14% of their mean in r²SCAN, 8% in HSE06, 7% in DD-PBE0 and 18% in HISS (root mean squares). On average r²SCAN's were 7% lower, and HISS's 7% higher. The following tests are of the same methods in amorphous In–Ga–Zn oxides, and not in this film. At 34 sites r²SCAN's search was repeated with twice the effort and another seed. Of their 50 lowest barriers, 37 stayed within 0.05 eV. The rest moved by a median of 24%, and three several-fold, mostly as the defect began in another form. At the full cutoff and with opposite finite differences, 12 hops' r²SCAN prefactors moved by 0.08 of a decade (root mean square; 20%), but the harmonic approximation itself wasn't tested. Converged again in cells eight times as large, in r²SCAN at the lower cutoff, 61 barriers moved by 0.10 eV (root mean square; 12% of their mean), and most where the defect rearranges the film widely. Nine more had saddles whose filled level lay over r²SCAN's conduction edge or within 0.3 eV of it, and at least four of those ionised. Even with their electrons kept at the defect, the nine fell by 25% on average (17% in HSE06 at those structures), and two by over 75%. ", "lab_check": "Nothing that this method gives for defects in this film has been checked against measurements. Against six measured amorphous oxides with Sn or Mg, HSE06's gaps were on average 31% too narrow, and HISS's and DD-PBE0's 12 and 15% off (root mean squares). What follows is of the same method in oxides of In, Ga and Zn alone. We found no measurement of single hops in a film, or of H⁻'s, so only H⁺'s long-range diffusion was tested. For H⁺ in crystalline In₂O₃, HSE06's diffusivity at 450 °C was 6 times the measured one, within our bar of 30 times, but its activation energy was 44% (0.21 eV) too high, which misses our bar of 25%. In amorphous InGaZnO₄, HSE06's diffusivity (a geometric mean of eight cells) was off from four measured ones by a factor of 12 (from the logarithms' root mean square), within the bar of 30, being about 12 times too low at 100 °C and 19 times too high at 400. Its activation energy was 54% (0.44 eV) over the slope through those four, which misses the bar of 25%, and the other methods' were 46 to 68% over. The search was widened after the first comparison, in which HSE06 had a factor of 14 and 61%. The four are from one study, by way of a later paper's figure, of films rich in H whose ratio we took to be 1:1:1, and don't lie on one line: deuterium's slope up to 200 °C is 0.89 eV, and H's from 300 °C is 1.29. In crystalline ZnO, where we set no bar as measured slopes disagree, HSE06's diffusivity at 300 °C was about 85 times two measured ones, which traps may lower. Models of films' anneals and transistors' drift that were built on like calculations have missed their tests against measurements.", "cell": {"atoms": "In50 Sc10 O90", "side_Å": 12.52, "film's_density_g/cm³": 6.45}, "site": "cell 4, site 125, an O that was chosen at random, apart from its cell's others", "charges": [{"charge": "+1", "start": {"hydrogen_is": "a hydroxyl", "hydrogen": [{"nearest_O_Å": 0.991, "next_O_Å": 1.83, "between_those_O_Å": 2.8, "nearest_O's_metals": "In at 2.21 Å (6 O), In at 2.21 Å (6 O), In at 2.23 Å (6 O)", "Bader_charge_e": 0.61}]}, "search": "20 relaxations at neighbouring places, 26 NEBs and 28 saddles", "hops": [{"hop": "the proton moves to another O", "saddles_on_the_way": 1, "H_moves_Å": [1.42], "film's_change": {"furthest_move": "O by 0.39 Å"}, "saddle": {"its_unstable_mode_moves_most": "H", "hydrogen": [{"nearest_O_Å": 1.214, "next_O_Å": 1.24, "between_those_O_Å": 2.42, "nearest_O's_metals": "In at 2.18 Å (6 O), In at 2.19 Å (6 O), In at 2.21 Å (6 O)", "Bader_charge_e": 0.6}], "atoms_within_3.5_Å_of_the_moving_H_xyz": "H 0.00 0.00 0.00; O 0.31 0.91 0.74; O -0.36 -0.59 -1.03; In 1.02 1.45 -1.25; O 2.40 -0.22 -0.91; Sc -2.21 0.35 -1.49; In -1.32 1.08 2.19; O 0.47 -2.53 1.24; O -2.60 1.19 0.37; In -1.27 -2.70 0.10; O -1.10 2.27 -1.65; In 2.38 -1.74 0.76; In 1.08 -1.76 -2.27; In 2.01 1.87 1.78; O -2.70 -1.82 -1.20", "imaginary_wavenumber_cm⁻¹": 1030}, "end": {"hydrogen_is": "a hydroxyl", "hydrogen": [{"nearest_O_Å": 0.984, "next_O_Å": 1.93, "between_those_O_Å": 2.82, "nearest_O's_metals": "Sc at 2.18 Å (6 O), In at 2.23 Å (6 O), In at 2.30 Å (6 O)", "Bader_charge_e": 0.6}]}, "end_over_the_start_eV": {"r²SCAN": 0.22, "HSE06": 0.2, "DD-PBE0": 0.2, "HISS": 0.17, "HSE06, relaxed": 0.19}, "barrier_eV": {"r²SCAN": 0.5, "HSE06": 0.58, "DD-PBE0": 0.59, "HISS": 0.71, "HSE06, relaxed": 0.58}, "barrier's_range_across_methods": {"eV": 0.2, "percent_of_their_mean": 34}, "zero-point_change_eV": -0.15, "rates": {"100 °C": {"prefactor_THz": 4300.0, "log10_of_the_rate_per_second": {"r²SCAN": 8.8, "HSE06": 7.8, "DD-PBE0": 7.7, "HISS": 6.1, "HSE06, relaxed": 7.7}, "range_in_decades": 2.7, "H's_rate_over_D's": 4.8}, "250 °C": {"prefactor_THz": 1100.0, "log10_of_the_rate_per_second": {"r²SCAN": 10.2, "HSE06": 9.4, "DD-PBE0": 9.4, "HISS": 8.2, "HSE06, relaxed": 9.4}, "range_in_decades": 1.9, "H's_rate_over_D's": 3.0}, "400 °C": {"prefactor_THz": 560.0, "log10_of_the_rate_per_second": {"r²SCAN": 11.0, "HSE06": 10.4, "DD-PBE0": 10.4, "HISS": 9.5, "HSE06, relaxed": 10.4}, "range_in_decades": 1.5, "H's_rate_over_D's": 2.4}}}, {"hop": "the proton moves to another O", "saddles_on_the_way": 1, "H_moves_Å": [1.44], "film's_change": {"furthest_move": "O by 0.51 Å", "move_over_0.5_Å": "1 O"}, "saddle": {"its_unstable_mode_moves_most": "H", "hydrogen": [{"nearest_O_Å": 1.201, "next_O_Å": 1.27, "between_those_O_Å": 2.41, "nearest_O's_metals": "In at 2.13 Å (6 O), In at 2.17 Å (6 O), In at 2.21 Å (6 O)", "Bader_charge_e": 0.58}], "atoms_within_3.5_Å_of_the_moving_H_xyz": "H 0.00 0.00 0.00; O -0.78 0.76 0.49; O 0.91 -0.35 -0.81; In -0.51 1.26 -1.61; In 1.15 -2.02 0.61; In 0.79 1.72 1.57; O 1.78 -0.25 1.70; O -1.64 -0.60 -1.92; O -0.86 -2.58 0.99; Sc 2.95 0.21 -0.11; O 2.37 2.14 0.03; In -2.50 0.83 1.89; In -0.25 -2.05 -2.53; O 1.10 -3.02 -1.30", "imaginary_wavenumber_cm⁻¹": 1111}, "end": {"hydrogen_is": "a hydroxyl", "hydrogen": [{"nearest_O_Å": 0.991, "next_O_Å": 1.77, "between_those_O_Å": 2.66, "nearest_O's_metals": "Sc at 2.26 Å (6 O), In at 2.33 Å (6 O), In at 2.36 Å (6 O)", "Bader_charge_e": 0.57}]}, "end_over_the_start_eV": {"r²SCAN": 0.51, "HSE06": 0.49, "DD-PBE0": 0.49, "HISS": 0.49, "HSE06, relaxed": 0.49}, "barrier_eV": {"r²SCAN": 0.76, "HSE06": 0.79, "DD-PBE0": 0.8, "HISS": 0.88, "HSE06, relaxed": 0.8}, "barrier's_range_across_methods": {"eV": 0.12, "percent_of_their_mean": 15}, "zero-point_change_eV": -0.11, "rates": {"100 °C": {"prefactor_THz": 220.0, "log10_of_the_rate_per_second": {"r²SCAN": 4.1, "HSE06": 3.7, "DD-PBE0": 3.6, "HISS": 2.5, "HSE06, relaxed": 3.6}, "range_in_decades": 1.7, "H's_rate_over_D's": 4.8}, "250 °C": {"prefactor_THz": 63.0, "log10_of_the_rate_per_second": {"r²SCAN": 6.5, "HSE06": 6.2, "DD-PBE0": 6.1, "HISS": 5.3, "HSE06, relaxed": 6.1}, "range_in_decades": 1.2, "H's_rate_over_D's": 3.0}, "400 °C": {"prefactor_THz": 34.0, "log10_of_the_rate_per_second": {"r²SCAN": 7.9, "HSE06": 7.6, "DD-PBE0": 7.6, "HISS": 6.9, "HSE06, relaxed": 7.6}, "range_in_decades": 0.9, "H's_rate_over_D's": 2.3}}}, {"hop": "the proton moves to another O", "saddles_on_the_way": 2, "at_the_highest": "H turns on its O", "H_moves_Å": [3.18], "film's_change": {"furthest_move": "O by 0.57 Å", "move_over_0.5_Å": "1 O"}, "saddle": {"its_unstable_mode_moves_most": "H", "hydrogen": [{"nearest_O_Å": 0.982, "next_O_Å": 1.81, "between_those_O_Å": 2.7, "nearest_O's_metals": "In at 2.19 Å (6 O), In at 2.22 Å (6 O), In at 2.33 Å (6 O)", "Bader_charge_e": 0.59}], "atoms_within_3.5_Å_of_the_moving_H_xyz": "H 0.00 0.00 0.00; O 0.88 0.03 0.43; O -1.80 -0.03 0.15; In -0.76 0.06 2.08; In 1.68 0.18 -1.60; O -0.66 1.25 -1.95; O 0.29 -1.49 -1.93; Sc -1.59 -0.70 -1.90; In -1.51 2.29 -0.36; O -1.31 2.10 1.74; In 2.62 0.88 1.52; O 1.11 0.90 3.08", "imaginary_wavenumber_cm⁻¹": 208}, "end": {"hydrogen_is": "a hydroxyl", "hydrogen": [{"nearest_O_Å": 1.003, "next_O_Å": 1.64, "between_those_O_Å": 2.57, "nearest_O's_metals": "In at 2.11 Å (6 O), In at 2.21 Å (6 O), In at 2.44 Å (6 O)", "Bader_charge_e": 0.59}]}, "end_over_the_start_eV": {"r²SCAN": 0.42, "HSE06": 0.4, "DD-PBE0": 0.41, "HISS": 0.4, "HSE06, relaxed": 0.41}, "barrier_eV": {"r²SCAN": 0.81, "HSE06": 0.84, "DD-PBE0": 0.84, "HISS": 0.88}, "barrier's_range_across_methods": {"eV": 0.07, "percent_of_their_mean": 9}, "zero-point_change_eV": -0.06, "rates": {"100 °C": {"prefactor_THz": 99.0, "log10_of_the_rate_per_second": {"r²SCAN": 3.1, "HSE06": 2.7, "DD-PBE0": 2.7, "HISS": 2.1}, "range_in_decades": 1.0, "H's_rate_over_D's": 1.4}, "250 °C": {"prefactor_THz": 81.0, "log10_of_the_rate_per_second": {"r²SCAN": 6.1, "HSE06": 5.8, "DD-PBE0": 5.8, "HISS": 5.4}, "range_in_decades": 0.7, "H's_rate_over_D's": 1.3}, "400 °C": {"prefactor_THz": 75.0, "log10_of_the_rate_per_second": {"r²SCAN": 7.8, "HSE06": 7.6, "DD-PBE0": 7.6, "HISS": 7.3}, "range_in_decades": 0.5, "H's_rate_over_D's": 1.3}}, "notes": ["At the saddle, a run in relaxed HSE06 failed."]}]}, {"charge": "−1", "start": {"hydrogen_is": "H on metal", "hydrogen": [{"nearest_O_Å": 2.562, "its_metals": "In at 1.88 Å (5 O), In at 1.97 Å (5 O)", "Bader_charge_e": -0.47}]}, "search": "22 relaxations at neighbouring places, 13 NEBs and 19 saddles", "ionising": "It can give electrons to the conduction band, as it becomes a hydroxyl. In r²SCAN the lowest such way found has its top 1.22 eV over the start. That is only an upper bound, and has no rate, since the band lies well over its true edge at this k-point.", "hops": [{"hop": "H moves among the metals", "saddles_on_the_way": 1, "H_moves_Å": [2.42], "film's_change": {"furthest_move": "O by 1.56 Å", "move_over_0.5_Å": "2 O", "bonds_broken": "3 In–O", "bonds_made": "3 In–O"}, "saddle": {"its_unstable_mode_moves_most": "O", "hydrogen": [{"nearest_O_Å": 2.346, "its_metals": "In at 1.96 Å (4 O), In at 1.98 Å (6 O)", "Bader_charge_e": -0.46}], "moving_O's_metals": "In at 2.14 Å (6 O), In at 2.17 Å (6 O), In at 2.21 Å (6 O)", "atoms_within_3.5_Å_of_the_moving_O_xyz": "O 0.00 0.00 0.00; In 0.75 -1.51 1.32; In -1.87 0.60 0.93; In 1.60 -0.04 -1.53; H 0.59 -1.73 -1.82; O -0.64 -0.38 2.57; O 2.45 -1.44 -0.06; In 0.77 1.29 2.48; O 1.10 2.09 -1.73; O -2.08 1.74 -1.10; In -1.72 0.14 -2.46; O -2.94 -1.11 0.34; In -0.86 -2.84 -1.12; O -0.80 -2.88 1.07; O -0.96 2.37 2.02; O 2.15 -0.27 2.46; O 0.20 0.18 -3.41", "imaginary_wavenumber_cm⁻¹": 127}, "end": {"hydrogen_is": "H on metal", "hydrogen": [{"nearest_O_Å": 2.255, "its_metals": "In at 1.78 Å (4 O), In at 2.27 Å (6 O)", "Bader_charge_e": -0.45}]}, "end_over_the_start_eV": {"r²SCAN": 0.75, "HSE06": 0.69, "DD-PBE0": 0.69, "HISS": 0.68, "HSE06, relaxed": 0.67}, "barrier_eV": {"r²SCAN": 0.99, "HSE06": 0.95, "DD-PBE0": 0.96, "HISS": 0.98, "HSE06, relaxed": 0.94}, "barrier's_range_across_methods": {"eV": 0.05, "percent_of_their_mean": 5}, "zero-point_change_eV": -0.01, "rates": {"100 °C": {"prefactor_THz": 14.0, "log10_of_the_rate_per_second": {"r²SCAN": -0.2, "HSE06": 0.2, "DD-PBE0": 0.2, "HISS": -0.1, "HSE06, relaxed": 0.5}, "range_in_decades": 0.7, "H's_rate_over_D's": 1.1}, "250 °C": {"prefactor_THz": 14.0, "log10_of_the_rate_per_second": {"r²SCAN": 3.6, "HSE06": 3.9, "DD-PBE0": 3.9, "HISS": 3.7, "HSE06, relaxed": 4.1}, "range_in_decades": 0.5, "H's_rate_over_D's": 1.1}, "400 °C": {"prefactor_THz": 13.0, "log10_of_the_rate_per_second": {"r²SCAN": 5.7, "HSE06": 6.0, "DD-PBE0": 6.0, "HISS": 5.8, "HSE06, relaxed": 6.1}, "range_in_decades": 0.4, "H's_rate_over_D's": 1.1}}}, {"hop": "H moves among the metals", "saddles_on_the_way": 1, "H_moves_Å": [3.25], "film's_change": {"furthest_move": "O by 1.53 Å", "move_over_0.5_Å": "1 O", "bonds_broken": "2 In–O", "bonds_made": "1 In–O"}, "saddle": {"its_unstable_mode_moves_most": "O", "hydrogen": [{"nearest_O_Å": 2.109, "its_metals": "In at 1.73 Å (4 O), In at 2.01 Å (5 O)", "Bader_charge_e": -0.4}], "moving_O's_metals": "In at 2.06 Å (6 O), In at 2.08 Å (6 O), In at 2.14 Å (4 O)", "atoms_within_3.5_Å_of_the_moving_O_xyz": "O 0.00 0.00 0.00; In -0.70 -0.09 1.94; In 1.88 0.58 -0.67; In -1.81 -0.39 -1.08; H -0.58 -0.58 -2.28; O 2.57 -0.98 0.64; O -2.65 -0.42 0.89; In 1.27 -2.53 0.34; O -0.37 -2.30 1.77; O -1.05 1.96 2.20; O 1.90 -0.61 -2.50; O 1.03 0.32 3.04; O -2.18 -2.54 -0.88", "imaginary_wavenumber_cm⁻¹": 87}, "end": {"hydrogen_is": "H on metal", "hydrogen": [{"nearest_O_Å": 2.376, "its_metals": "In at 1.91 Å (4 O), In at 1.94 Å (5 O)", "Bader_charge_e": -0.47}]}, "end_over_the_start_eV": {"r²SCAN": 0.86, "HSE06": 0.89, "DD-PBE0": 0.89, "HISS": 1.03, "HSE06, relaxed": 0.89}, "barrier_eV": {"r²SCAN": 1.4, "HSE06": 1.38, "DD-PBE0": 1.38, "HISS": 1.43, "HSE06, relaxed": 1.4}, "barrier's_range_across_methods": {"eV": 0.06, "percent_of_their_mean": 4}, "zero-point_change_eV": 0.01, "rates": {"100 °C": {"prefactor_THz": 7.3, "log10_of_the_rate_per_second": {"r²SCAN": -6.1, "HSE06": -5.7, "DD-PBE0": -5.8, "HISS": -6.5, "HSE06, relaxed": -6.0}, "range_in_decades": 0.8, "H's_rate_over_D's": 0.8}, "250 °C": {"prefactor_THz": 9.0, "log10_of_the_rate_per_second": {"r²SCAN": -0.5, "HSE06": -0.3, "DD-PBE0": -0.4, "HISS": -0.9, "HSE06, relaxed": -0.5}, "range_in_decades": 0.5, "H's_rate_over_D's": 0.9}, "400 °C": {"prefactor_THz": 10.0, "log10_of_the_rate_per_second": {"r²SCAN": 2.5, "HSE06": 2.7, "DD-PBE0": 2.7, "HISS": 2.3, "HSE06, relaxed": 2.5}, "range_in_decades": 0.4, "H's_rate_over_D's": 0.9}}}]}], "note_on_the_runs": "A run of rough relaxations has up to four, with the time of all and the steps of the longest.", "run_times": ["rough r²SCAN relaxations of a search, in our DFT code, 11 runs (151 atoms): 351 to 1,175 s each on 4 vCPUs (AMD EPYC, Intel Xeon).", "rough r²SCAN bands, with their saddles and descents, in our DFT code, 39 runs (151 atoms): 312 to 4,291 s each on 4 vCPUs (AMD EPYC, Intel Xeon).", "r²SCAN saddle search and single point, in our DFT code, 6 runs (151 atoms): 231 to 906 s each on 8 vCPUs (AMD EPYC, Intel Xeon).", "single points in HSE06, DD-PBE0, HISS, with the search for lower states, in our DFT code, 10 runs (151 atoms): 44 to 60 s each on one H100.", "HSE06 saddle search and single point, in our DFT code, 4 runs (151 atoms): 29 to 51 s each on one H100.", "r²SCAN relaxation and single point, in our DFT code, 5 runs (151 atoms): 271 to 598 s each on 8 vCPUs (AMD EPYC, Intel Xeon).", "HSE06 relaxation and single point, in our DFT code, 5 runs (151 atoms): 23 to 28 s each on one H100.", "the whole cell's rough r²SCAN force constants, by finite differences, in our DFT code, 7 runs (151 atoms): 145 to 225 s each on one H100."]}